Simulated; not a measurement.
{"formula": "Ti2Fe3Sn2", "space_group": "R3m", "property": "altermagnetism and spin splitting", "method": {"name": "r²SCAN", "program": "dft", "known_error": "Its classing of a given order agreed with a second analysis for all 137 antiferromagnets in our tests, so it is as sure as the calculated order and structure."}, "notes": ["The values leave out spin–orbit coupling.", "The remaining notes are on the crystal's structure and ground state.", "r²SCAN puts the magnetic metals Cr, Fe and Co too low in energy beside many of their compounds, so one that has been made can seem unstable, most of all where that element is among its competing phases.", "r²SCAN can give a metal moments that are too large, or that the real one lacks, and can choose the wrong order."], "structure": {"cell": {"a": 4.34, "c": 21.06}, "sites": [["Ti", "3a", 0, 0, 0], ["Ti", "3a", 0, 0, 0.4959], ["Fe", "3a", 0, 0, 0.1301], ["Fe", "3a", 0, 0, 0.6226], ["Fe", "3a", 0, 0, 0.872], ["Sn", "3a", 0, 0, 0.2549], ["Sn", "3a", 0, 0, 0.7453]], "relaxed_in": "r²SCAN", "starting_structure": "a calculated one from the Open Quantum Materials Database"}, "values": {"is_altermagnet": false, "largest_spin_moment_within_a_sphere_μB": 2.74}, "ground_state": {"method": "r²SCAN", "program": "dft", "energy_above_hull_meV_per_atom": 85, "magnetic_order": "antiferromagnetic"}, "notes_on_the_results": {"notes": ["In the calculated order, spins are parallel out to 4.34 Å, and opposed in all of the Fe1–Fe2 pairs at 4.44 Å and in all of the Fe2–Fe3 pairs at 5.25 Å. An element's sites are numbered as they come in the structure. The real crystal's pattern can be another.", "It isn't an altermagnet, since a translation takes one spin's atoms to the other's, which makes the two spins' bands the same at every k-point. None of the orders that were searched is one."]}}